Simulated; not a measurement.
{"formula": "MgSe", "space_group": "P6_3mc", "property": "surface energy and band edges", "of": {"face": "(1 1 -2 0)", "termination": "MgSe, with MgSe at 2.10 Å beneath it as cut"}, "method": {"name": "r²SCAN+rVV10 on a slab, with HSE06 for the band edges that are marked so", "program": "dft", "known_error": "In our tests on ten faces, ionisation energies were on average 0.4 eV off in HSE06 and 0.8 in r²SCAN, and up to 1.1 and 1.7 too low (MgO), and seven faces' affinities 0.3 and 0.4 eV off on average, and up to 0.9 and 1.2; the surface energy is untested."}, "notes": ["The cut breaks 8.1 Mg–Se (2.57 Å) bonds per nm², for the two new faces together.", "The slab is bare and stoichiometric. A learned potential (PET-OMat) chose its cut and starting positions, from which r²SCAN+rVV10 relaxed it, with its middle held. A reconstruction may have been missed.", "The remaining notes are on the crystal's structure and ground state.", "A real form can lie above another if it is made at high pressure or temperature. DFT can also misrank two forms, as r²SCAN puts rutile above anatase, and hcp Co above bcc.", "The gap in r²SCAN+rVV10 is typically 20 to 30% too narrow, by our tests."], "values": {"surface_energy_J_per_m2": 0.6, "ionisation_energy_eV": 6.56, "electron_affinity_eV": 3.23, "ionisation_energy_hse06_eV": 6.86, "electron_affinity_hse06_eV": 3.17, "gap_at_face_eV": 3.33, "tensile_surface_stress_averaged_over_directions_N_per_m": 0.2, "outer_atoms_move_out_from_slab_middle_A": {"Mg": -0.41, "Se": 0.15}}, "structure": {"cell": {"a": 4.208, "c": 6.791}, "sites": [["Mg", "2b", "1/3", "2/3", 0], ["Se", "2b", "1/3", "2/3", 0.3787]], "relaxed_in": "r²SCAN+rVV10", "starting_structure": "a calculated one from the Materials Project", "slab": {"atoms": 40, "thickness_A": 21.0, "surface_cell": {"a": 6.79, "b": 7.29, "gamma": 90.0}}}, "ground_state": {"method": "r²SCAN+rVV10", "program": "dft", "energy_above_hull_meV_per_atom": 19, "magnetic_order": "none"}, "notes_on_the_results": {"notes": ["The remaining notes are on the crystal's structure and ground state.", "The crystal lies 19 meV per atom above another structure of this formula, a measured one (COD 9008673) in space group Fm-3m."]}, "run_times": {"this_property": ["The learned potential PET-OMat, first guess at the structure, which DFT may not use (4 atoms): 7 s on 4 vCPUs (AMD EPYC).", "The learned potential PET-OMat, screening and relaxations of candidate slabs, 3 runs (at most 128 atoms): from 32 s (1 face) to 2.4 min (12 faces) on 16 vCPUs (AMD EPYC), summing to 3.9 min.", "r²SCAN+rVV10 relaxation in a fixed cell, 6 runs (cell with vacuum, 3 steps): from 35 s (16 atoms, 12 k-points) to 3.4 min (48 atoms, 6 k-points) on 16 vCPUs (AMD EPYC), summing to 9.9 min.", "r²SCAN+rVV10 single point, 9 runs: from 4 s (4 atoms, 108 k-points) to 92 s (24 atoms, 15 k-points, cell with vacuum) on 4 vCPUs (AMD EPYC), summing to 5.2 min.", "r²SCAN+rVV10 single point, 3 runs (cell with vacuum): from 39 s (40 atoms, 9 k-points) to 1.7 min (32 atoms, 6 k-points) on 16 vCPUs, summing to 3.7 min.", "r²SCAN+rVV10 single point with band energies, 3 runs (cell with vacuum): from 62 s (24 atoms, 15 k-points, bands at 26 k-points) to 3.8 min (48 atoms, 6 k-points, bands at 14 k-points) on 16 vCPUs (AMD EPYC), summing to 7.2 min.", "r²SCAN+rVV10 single point with band energies (4 atoms, 75 k-points, bands at 1 k-point): 6 s on 4 vCPUs (AMD EPYC).", "HSE06 single point with band energies (4 atoms, 75 k-points, bands at 1 k-point): 5 s on 16 vCPUs (AMD EPYC).", "HSE06 single point, 3 runs (cell with vacuum): from 74 s (16 atoms, 6 k-points) to 10 min (32 atoms, 4 k-points) on 16 vCPUs (AMD EPYC), summing to 15 min.", "Together these used 11 vCPU-hours.", "These runs were for 3 cuts of its faces together."]}}